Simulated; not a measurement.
{"material": "amorphous In₉₂Hf₈ oxide", "family": "amorphous oxide semiconductors", "design": {"base": "In", "second": "Hf", "second_percent": 8, "third": null, "third_percent": 0, "fourth": null, "fourth_percent": 0}, "nominal_atomic_percent": {"Hf": 3.15, "In": 36.22, "O": 60.63}, "method": "The learned potential PET-MAD-S 1.6 cooled 6 melts of about 100 atoms (starting temperature 3100 to 3900 K) at 69 to 85 K/ps, with its pressure corrected to DFT's, to 45% of their starting temperature, and then to 300 K in a few ps. r²SCAN+rVV10 then relaxed each glass's atoms and volume at 0 K. Springs kept the hot anions from pairing. So fast a quench leaves more disorder than a real glass has, and the composition may really crystallise or unmix. VASP then calculated the cells in r²SCAN+rVV10 at one k-point, without spin. A cell counts as relaxed if no force is over 0.15 eV/Å. A learned potential proposes how the ions follow a strain or a field, and directions in which it slides are pinned. That can leave one cell's modulus a fifth too high. The moduli are Voigt's averages, an upper bound. Neighbours are counted within 1.32 times the cation's usual distance to its three nearest anions, and their means are over the cations. The mean bond length averages each kind of bond's median. The formation energy is from the elements' crystals and molecules, whose runs had their own cutoff and k-meshes, with no correction. The electrons' responses are plain r²SCAN's. ε∞ is from our DFT code, by perturbation theory on a 3×3×3 mesh, with the cells as VASP had relaxed them. The ions' part of κ is VASP's, with Born charges from a finite field at one k-point. The spectrum is VASP's, of independent electrons on a 3×3×3 mesh, with the empty bands raised by HSE06's shift. Tauc's line is fitted where α is 30,000 to 200,000 per cm, and no gap is given where it ends well below the cells' lowest transitions. The index is at 633 nm, from our DFT code's ε∞, with that spectrum's dispersion.", "check_against_measurements": {"summary": "Against measurements on dense films and bulk glasses of oxides and oxynitrides, this method's mean error, and its root-mean-square error in a change, were: density 1% low and 5% (45 cases); Young's modulus 18% low and 21% (29 cases); index 1% high and 3% (34 cases); dielectric constant κ 3% low and 37% (76 cases); Tauc gap 13% low and 23% (31 cases, and 1 with no value). Over amorphous materials of all sorts, they were 1% high and 2% for 50 bond lengths, and 1% high and 13% for 53 coordination numbers. No formation energy or thermal conductivity was compared. Those cases had ε∞ from VASP's finite field at one k-point, so the index and κ with our DFT code's ε∞ haven't been compared with measurements.", "properties": {"density": {"bar": "met", "least_change_taken_as_resolved": "12%"}, "Young's modulus": {"bar": "missed, with an error in a change of 21% (23% among films), against a bar of 11% and 64% for predicting no change", "least_change_taken_as_resolved": "26%"}, "refractive index": {"bar": "missed, with an error in a change of 4.1% among films, against a bar of 3.5% and 19% for predicting no change", "least_change_taken_as_resolved": "7%"}, "dielectric constant κ": {"bar": "missed, with an error in a change of 37% (45% among films), against a bar of 15% and 90% for predicting no change", "least_change_taken_as_resolved": "57%"}, "mean bond length": {"bar": "missed, with an error in a change of 2.7% among films, against a bar of 2% and 22% for predicting no change", "least_change_taken_as_resolved": "4%"}, "mean coordination number": {"bar": "missed, with an error in a change of 13% (15% among films), against a bar of 10% and 69% for predicting no change", "least_change_taken_as_resolved": "17%"}}}, "caution": "Some of these results are doubtful; see the notes after them.", "density_g_per_cm3": {"mean": 7.158, "standard_error": 0.027, "cells": 5}, "youngs_modulus_gpa": {"mean": 114.44, "standard_error": 2.892, "cells": 5}, "refractive_index": {"mean": 2.186, "standard_error": 0.004, "cells": 3}, "static_dielectric_constant": {"mean": 17.332, "standard_error": 1.187, "cells": 3}, "mean_coordination": {"mean": 5.638, "standard_error": 0.031, "cells": 5}, "mean_bond_length_angstrom": {"mean": 2.155, "standard_error": 0.003, "cells": 5}, "formation_energy_ev_per_atom": {"mean": -1.974, "standard_error": 0.014, "cells": 5}, "reuss_lower_bound_on_youngs_modulus_gpa": 102.868, "neighbours": {"Hf": {"O": {"number": 6.125, "median_distance_angstrom": 2.089}}, "In": {"O": {"number": 5.594, "median_distance_angstrom": 2.161}}, "O": {"Hf": {"number": 0.325, "median_distance_angstrom": 2.089}, "In": {"number": 3.334, "median_distance_angstrom": 2.161}}}, "notes_on_the_results": {"remarks": ["1 of the 6 melts ended with crystallites or stacked layers, and is left out.", "HSE06's highest filled and lowest empty levels at Γ, which may be a defect's, lie 2.24, 2.43, 2.35 eV apart in the cells. It puts the six levels on each side of the gap 1.06 eV further apart, on average, than r²SCAN does.", "No Tauc gap is given, since the fitted line ends below the cells' lowest transitions.", "The cells' own indices are 2.179, 2.191, 2.189, and those cells' mean density is 7.164 g/cm³."]}, "run_times": ["r²SCAN response to a field in our DFT code, 3 runs (99 atoms): 32 to 41 s each on one H100."]}